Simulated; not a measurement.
{"formula": "HgTe", "space_group": "F-43m", "property": "the elastic constants, and the bulk, shear and Young's moduli", "method": {"name": "small strains, starting from the crystal as relaxed in AM05", "program": "VASP 6.6.1", "run_in": "AM05", "as_run": ["VASP strained the relaxed crystal, in AM05."], "in_general": "The cell is strained slightly along each independent direction, its atoms are relaxed, and the elastic constants are read from the stresses, in the ground state's own method and magnetic order. The moduli are Hill's means for a dense polycrystal at 0 K. They say how a perfect crystal gives at first, and nothing of when it yields or breaks. Our DFT code, VASP or ABINIT gives the forces and stresses, and our own scripts fit the constants to them. Outside our DFT code they also relax the atoms, and they correct VASP's stress for its cutoff."}, "notes": ["VASP strained the relaxed crystal, in AM05."], "structure": {"cell": {"a": 6.538}, "sites": [["Hg", "4a", 0, 0, 0], ["Te", "4c", 0.25, 0.25, 0.25]], "relaxed_in": "AM05", "starting_structure": "a measured one from the Crystallography Open Database"}, "values": {"bulk_modulus_in_GPa": 39, "shear_modulus_in_GPa": 15, "Young's_modulus_in_GPa": 40}, "notes_on_the_results": {"notes": ["Elastic constants in GPa (atoms relaxed under strains of about 2%): C₁₁ = 50.3, C₁₂ = 33.3, C₄₄ = 21.9.", "A polycrystal, by Hill's mean: bulk modulus 39.0 GPa, shear modulus 15.0 GPa, Young's modulus 39.8 GPa, Poisson's ratio 0.33."]}, "run_times": {"this_calculation": ["The learned potential PET-OMat, finite-difference Hessian to precondition DFT's relaxation, 2 runs (2 atoms): 9 s each on 4 vCPUs (AMD EPYC).", "VASP, AM05 relaxation in a fixed cell for the elastic constants, 2 runs (2 atoms, 18×18×18 k-mesh, 3 steps): 4.0 to 5.8 min each on 16 vCPUs (Intel Xeon).", "Together these used 2.6 vCPU-hours."]}}